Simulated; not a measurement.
{"formula": "HfNbAu6", "space_group": "C2/m", "property": "relaxed structure and formation energy", "method": {"name": "r²SCAN", "program": "our DFT code", "known_error": "On alloys and other crystals with few anions or none in our tests, it missed measured formation enthalpies by 0.05 eV per atom and volumes by 1.5% on average. Its competing phases and elements may have used any of our builds. Put on one zero, their energies agreed within 0.13 meV per atom in nine of ten, but about one magnetic run in fifty ended in another state."}, "notes": ["A learned potential took the relaxation's first steps, and DFT finished it. No distortion of lower symmetry was looked for, except any that an order of spins or orbitals brings, so the crystal may be unstable against one.", "The values with spin–orbit coupling rest on a further run, with no atom moved. All the others leave it out. In our tests on six compounds, our DFT code and VASP differed by 0.01 eV per atom on average in the coupling's effect on the formation energy.", "The hull is built from a list of measured and predicted phases of these elements, in the same method. Most of those were relaxed by a learned potential and then loosely by DFT, which in a few left the potential's cell as it was.", "In our tests the cohesive energies of 22 transition metals missed by 0.4 eV per atom on average, and a compound carries its elements' errors in proportion.", "The states at the Fermi level are averaged over about 0.1 eV.", "A label such as Au1 counts that element's sites, in the structure's order.", "The formation energy is relative to hcp Hf, bcc Nb and fcc Au.", "Our list of phases has no other structure of this formula, so none was compared."], "values": {"formation_energy_eV_per_atom": -0.239, "energy_above_hull_meV_per_atom": 95, "cohesive_energy_eV_per_atom": 4.41, "band_gap_eV": 0.0, "states_at_fermi_level_per_eV_per_atom": 0.52, "unenhanced_sommerfeld_coefficient_mJ_per_K2_per_mol_of_atoms": 1.24, "density_g_per_cm3": 17.03, "volume_Å3_per_atom": 17.71, "magnetic_order": "none", "formation_energy_with_spin_orbit_eV_per_atom": -0.27, "band_gap_with_spin_orbit_eV": 0.0, "states_at_fermi_level_with_spin_orbit_per_eV_per_atom": 0.52, "dimensions_of_bonding": 3, "is_polar": false, "nearest_neighbours_Å": {"Au–Au": 2.85, "Nb–Au": 2.85, "Hf–Au": 2.87}, "neighbours": {"Hf": "12 Au (4 at 2.87, 4 at 2.88 and 4 at 3.08 Å) [cuboctahedron]", "Nb": "12 Au at 2.85 to 3.06 Å [cuboctahedron]", "Au1": "8 Au at 2.85 to 3.07 Å, 3 Nb (1 at 2.85 and 2 at 2.87 Å) and 1 Hf at 2.88 Å [cuboctahedron]", "Au2": "8 Au at 2.85 to 2.89 Å, 2 Nb at 3.06 Å and 2 Hf at 3.08 Å [cuboctahedron]", "Au3": "1 Nb at 2.86 Å, 8 Au at 2.87 to 3.10 Å and 3 Hf (2 at 2.87 and 1 at 2.88 Å) [cuboctahedron]"}, "lowest_mixture_of_other_formulas": [{"formula": "HfAu4", "space_group": "Pnma", "share_of_atoms": 0.625, "formation_energy_eV_per_atom": -0.433, "structure_is_by_analogy": true}, {"formula": "NbAu2", "space_group": "P6/mmm", "share_of_atoms": 0.375, "formation_energy_eV_per_atom": -0.168, "structure_is_from": "the Materials Project"}], "energy_above_that_mixture_meV_per_atom": 95}, "structure": {"cell": {"a": 8.666, "b": 4.351, "c": 8.671, "beta": 119.92}, "sites": [["Hf", "2a", 0, 0, 0], ["Nb", "2d", 0, 0.5, 0.5], ["Au", "4i", 0.1269, 0, 0.3771], ["Au", "4i", 0.2474, 0, 0.7488], ["Au", "4i", 0.3772, 0, 0.1271]], "relaxed_in": "r²SCAN", "before_relaxation": {"source": "a calculated one from the Alexandria database", "space_group": "C2/m", "cell": {"a": 8.725, "b": 4.39, "c": 8.729, "beta": 119.6}, "sites": [["Hf", "2a", 0, 0, 0], ["Nb", "2d", 0, 0.5, 0.5], ["Au", "4i", 0.1264, 0, 0.3762], ["Au", "4i", 0.2481, 0, 0.7488], ["Au", "4i", 0.3764, 0, 0.1264]]}}, "notes_on_the_results": {"notes": ["No state is clearly lower than this one, of those found from seven collinear starts."]}, "run_times": {"relaxation_and_ground_state": ["The learned potential PET-MAD, first guess at the structure, which DFT may not use (8 atoms): 13 s on 4 vCPUs (Intel Xeon).", "Our DFT code, r²SCAN single point, 6 runs (8 atoms): from 20 s (256 k-points, light settings) to 60 s (256 k-points, spin-polarised, light settings) on 4 vCPUs (Intel Xeon), summing to 3.7 min.", "Our DFT code, r²SCAN single point, 7 runs: from 15 s (8 atoms, 720 k-points) to 63 s (16 atoms, 128 k-points, spin-polarised, light settings) on 16 vCPUs, summing to 4.6 min.", "Our DFT code, r²SCAN relaxation, 2 runs (8 atoms, 324 k-points, spin-polarised, 5 steps): 16 to 37 s each on 16 vCPUs.", "Our DFT code, r²SCAN single point with band energies (8 atoms, 300 k-points, bands at 453 k-points): 28 s on 16 vCPUs (Intel Xeon).", "Our DFT code, r²SCAN single point with density of states (8 atoms, 147 k-points, 1,176-point k-mesh for the density of states): 19 s on 16 vCPUs (Intel Xeon).", "Our DFT code, r²SCAN+SOC single point with density of states (8 atoms, 147 k-points, 1,176-point k-mesh for the density of states): 91 s on 16 vCPUs (Intel Xeon).", "Together these used 2.3 vCPU-hours."]}}